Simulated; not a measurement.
{"formula": "C6H4BrNO2", "space_group": "P2_1/c", "property": "orbital make-up of the electronic states", "method": {"name": "r²SCAN+rVV10, with Löwdin's projections of the states", "program": "our DFT code", "known_error": "In our tests on 61 crystals, our DFT code and VASP agreed within 0.05 eV on a centre and 1 point on a share nine times in ten, but another choice of orbitals often changes a share by 10 to 60% of itself, and typically moves a centre by 0.1 eV, or by 0.3 for an early metal's d and 0.7 for a metal's p."}, "notes": ["Our DFT code projects the states on free atoms' orbitals, made orthogonal by Löwdin's method, and our own script averages over energy, so counts and shares are approximate.", "A shell's centre is the mean energy of the middle 80% of its filled states, over all its element's atoms, and its marks are the means around their 10% and 90% points. Its count includes its share of the bonds, so a formally empty shell has one too.", "Energies are from the valence-band top, and states are counted down to −12 eV. A shell may have gaps between its marks, so its centre is a mean and needn't be a level. Weight in a distant band can pull a mark far out, and the centre too.", "The shares of the highest filled and the lowest empty state are means over any states that are degenerate with them. Those within 0.3 eV can differ, since a flatter band nearby can outweigh that state.", "The rest of the states lies in shells that aren't named, such as most elements' outer s, or in no orbital, as between the atoms.", "These states are calculated without spin–orbit coupling, which would split Br 4p.", "The remaining notes are on the crystal's structure and ground state.", "In a crystal of molecules, the gap in r²SCAN+rVV10 was typically 35 to 45% narrower than by G₀W₀ in our tests."], "caution": "Some of these results are doubtful; see the notes after them.", "values": {"filled_shells": {"C 2p": {"electrons_per_atom": 2.6, "centre_eV": -5.03, "lower_mark_eV": -9.8, "upper_mark_eV": -1.2}, "H 1s": {"electrons_per_atom": 0.6, "centre_eV": -5.99, "lower_mark_eV": -10.4, "upper_mark_eV": -2.9}, "O 2p": {"electrons_per_atom": 4.7, "centre_eV": -3.54, "lower_mark_eV": -7.9, "upper_mark_eV": -0.5}, "N 2p": {"electrons_per_atom": 3.6, "centre_eV": -4.16, "lower_mark_eV": -10.3, "upper_mark_eV": -1.1}, "Br 4p": {"electrons_per_atom": 5.0, "centre_eV": -1.8, "lower_mark_eV": -5.3, "upper_mark_eV": -0.2}}, "shares_within_0.3_eV_of_the_valence_band_top_percent": {"O 2p": 43, "Br 4p": 39, "C 2p": 14, "N 2p": 2, "the rest": 1}, "shares_within_0.3_eV_of_the_conduction_band_bottom_percent": {"C 2p": 77, "O 2p": 13, "N 2p": 5, "Br 4p": 1, "the rest": 4}, "shares_of_the_highest_filled_state_percent": {"Br 4p": 56, "C 2p": 23, "O 2p": 16, "N 2p": 4, "the rest": 1}, "shares_of_the_lowest_empty_state_percent": {"C 2p": 75, "O 2p": 11, "N 2p": 9, "the rest": 4}}, "structure": {"cell": {"a": 3.835, "b": 12.683, "c": 12.642, "beta": 95.35}, "sites": [["C", "4e", 0.0303, 0.0557, 0.3552], ["C", "4e", 0.1396, 0.1159, 0.4432], ["C", "4e", 0.1418, 0.7362, 0.6275], ["C", "4e", 0.1781, 0.6036, 0.2261], ["C", "4e", 0.2697, 0.71, 0.22], ["C", "4e", 0.4873, 0.7417, 0.8114], ["H", "4e", 0.1081, 0.5259, 0.8493], ["H", "4e", 0.2406, 0.2227, 0.0573], ["H", "4e", 0.302, 0.085, 0.511], ["H", "4e", 0.2706, 0.5593, 0.2962], ["O", "4e", 0.3753, 0.1866, 0.1211], ["O", "4e", 0.5309, 0.6471, 0.8232], ["N", "4e", 0.0531, 0.2177, 0.4516], ["Br", "4e", 0.2345, 0.5924, 0.6011]], "relaxed_in": "r²SCAN+rVV10", "starting_structure": "a measured one from the Crystallography Open Database"}, "ground_state": {"method": "r²SCAN+rVV10", "program": "our DFT code", "energy_above_hull_meV_per_atom": 286, "magnetic_order": "none"}, "notes_on_the_results": {"notes": ["What a shell has below the lowest energy that is counted, as in the 2s bands of N, O and F, is left out, so its count can be short. That limit may run through a band here, so the marks and centres of H 1s and N 2p may depend on it.", "The remaining notes are on the crystal's structure and ground state.", "Its volume ends 6% smaller than in the measured structure from which it began. The calculation leaves out thermal and zero-point expansion.", "Another structure of this formula, a measured one (COD 8105170) in space group P2_1/c too, made of separate C₆H₄O₂NBr molecules whose atoms are bonded differently, lies 11 meV per atom below the crystal."]}, "run_times": {"this_property": ["Our DFT code, r²SCAN+rVV10 single point with density of states (56 atoms, 63 k-points, 375-point k-mesh for the density of states): 74 s on 16 vCPUs (AMD EPYC)."]}}